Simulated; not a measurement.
{"formula": "NaTlP2O6", "space_group": "C2/c", "property": "orbital make-up of the electronic states", "method": {"name": "r²SCAN, with Löwdin's projections of the states", "program": "our DFT code", "known_error": "In our tests on 61 crystals, our DFT code and VASP agreed within 0.05 eV on a centre and 1 point on a share nine times in ten, but another choice of orbitals often changes a share by 10 to 60% of itself, and typically moves a centre by 0.1 eV, or by 0.3 for an early metal's d and 0.7 for a metal's p."}, "notes": ["Our DFT code projects the states on free atoms' orbitals, made orthogonal by Löwdin's method, and our own script averages over energy, so counts and shares are approximate.", "A shell's centre is the mean energy of the middle 80% of its filled states, over all its element's atoms, and its marks are the means around their 10% and 90% points. Its count includes its share of the bonds, so a formally empty shell has one too.", "Energies are from the valence-band top, and states are counted down to −12 eV, or −17 for Tl 6s. A shell may have gaps between its marks, so its centre is a mean and needn't be a level. Weight in a distant band can pull a mark far out, and the centre too.", "The shares of the highest filled and the lowest empty state are means over any states that are degenerate with them. Those within 0.3 eV can differ, since a flatter band nearby can outweigh that state.", "The rest of the states lies in shells that aren't named, such as most elements' outer s, or in no orbital, as between the atoms. Most metals' empty p shells aren't projected on, so their neighbours' counts and shares take in part of that weight.", "These states are calculated without spin–orbit coupling, which would split Tl 6p.", "The remaining notes are on the crystal's structure and ground state.", "The gap in r²SCAN is typically 20 to 30% too narrow, by our tests.", "With spin–orbit coupling a gap in r²SCAN is usually too narrow, so it needn't be nearer the real one than the gap without."], "caution": "Some of these results are doubtful; see the notes after them.", "structure": {"cell": {"a": 10.845, "b": 11.933, "c": 4.613, "beta": 92.45}, "sites": [["Na", "4e", 0, 0.1715, 0.25], ["Tl", "4e", 0, 0.6163, 0.25], ["P", "8f", 0.213, 0.0767, 0.7451], ["O", "8f", 0.1282, 0.1687, 0.6558], ["O", "8f", 0.1508, 0.4087, 0.2578], ["O", "8f", 0.1723, 0.0366, 0.0633]], "relaxed_in": "r²SCAN", "starting_structure": "a calculated one from the Alexandria database"}, "values": {"filled_shells": {"Tl 6s": {"electrons_per_atom": 1.9, "centre_eV": -2.08, "lower_mark_eV": -5.3, "upper_mark_eV": -0.2}, "Tl 6p": {"electrons_per_atom": 0.5, "centre_eV": -3.77, "lower_mark_eV": -6.3, "upper_mark_eV": -1.3}, "P 3p": {"electrons_per_atom": 1.2, "centre_eV": -5.99, "lower_mark_eV": -10.4, "upper_mark_eV": -2.3}, "O 2p": {"electrons_per_atom": 5.0, "centre_eV": -3.4, "lower_mark_eV": -7.6, "upper_mark_eV": -1.1}}, "shares_within_0.3_eV_of_the_valence_band_top_percent": {"O 2p": 56, "Tl 6s": 39, "Tl 6p": 1, "P 3p": 1, "the rest": 3}, "shares_within_0.3_eV_of_the_conduction_band_bottom_percent": {"Tl 6p": 59, "O 2p": 4, "Tl 6s": 1, "the rest": 35}, "shares_of_the_highest_filled_state_percent": {"O 2p": 57, "Tl 6s": 39, "Tl 6p": 1, "the rest": 2}, "shares_of_the_lowest_empty_state_percent": {"Tl 6p": 59, "O 2p": 3, "the rest": 37}}, "ground_state": {"method": "r²SCAN", "program": "our DFT code", "energy_above_hull_meV_per_atom": 56, "magnetic_order": "none"}, "notes_on_the_results": {"notes": ["What a shell has below the lowest energy that is counted, as in the 2s bands of N, O and F, is left out, so its count can be short. That limit may run through a band here, so the marks and centres of P 3p may depend on it."]}, "run_times": {"this_property": ["Our DFT code, r²SCAN single point with density of states (20 atoms, 54 k-points, 588-point k-mesh for the density of states): 42 s on 16 vCPUs (Intel Xeon)."]}}